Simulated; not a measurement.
{"formula": "K2CoCl4", "space_group": "P2_1/m", "property": "altermagnetism and spin splitting", "method": {"name": "r²SCAN+U+rVV10 (U = 2.3 eV on Co)", "program": "dft", "known_error": "Its classing of a given order agreed with a second analysis for all 137 antiferromagnets in our tests, so it is as sure as the calculated order and structure."}, "notes": ["These values belong to the calculated collinear order, which may well not be the real one, and another order would have others.", "In the calculated order, spins are opposed in half of the Co–Co pairs at 5.50 Å and in half at 6.07 Å. The real crystal's pattern can be another.", "The remaining notes are on the crystal's structure and ground state.", "In our tests on five chlorides and bromides, the gap in r²SCAN with a U was up to 1.5 eV too narrow.", "r²SCAN+U+rVV10 can choose the wrong magnetic order, or give one to a crystal that really has none."], "caution": "The crystal's structure or ground state is in some doubt; see the notes after the results.", "structure": {"cell": {"a": 6.869, "b": 6.901, "c": 8.62, "beta": 109.08}, "sites": [["K", "2e", 0.2091, 0.25, 0.0484], ["K", "2e", 0.281, 0.25, 0.573], ["Co", "2e", 0.778, 0.25, 0.2057], ["Cl", "2e", 0.5777, 0.25, 0.3684], ["Cl", "2e", 0.6007, 0.25, 0.9317], ["Cl", "4f", -0.0005, 0.4968, 0.7342]], "relaxed_in": "r²SCAN+U+rVV10 (U = 2.3 eV on Co)", "starting_structure": "a calculated one from the Alexandria database"}, "values": {"is_altermagnet": false, "largest_spin_moment_within_a_sphere_μB": 2.57}, "ground_state": {"method": "r²SCAN+U+rVV10", "program": "dft", "energy_above_hull_meV_per_atom": 8, "magnetic_order": "antiferromagnetic"}, "notes_on_the_results": {"notes": ["It isn't an altermagnet, since a translation takes one spin's atoms to the other's, which makes the two spins' bands the same at every k-point. None of the orders that were searched is one.", "The remaining notes are on the crystal's structure and ground state.", "Another structure of this formula, a measured one (COD 2107305) in space group P2_1/c, lies 6 meV per atom below the crystal."]}}